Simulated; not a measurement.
{"formula": "Sc2TiGaN", "space_group": "P4/mmm", "property": "magnetic ground state among collinear orders", "method": {"name": "r²SCAN", "program": "dft", "known_error": "On metals with no moment on V to Ni or in an f shell in our tests, it told rightly whether a magnet has a net moment or is an antiferromagnet in 4 of 7, gave moments to 7 of 18 that have no magnetic order, and made weak magnets' moments several times too large. Its competing phases and elements may have used any of our builds. Put on one zero, their energies agreed within 0.13 meV per atom in nine of ten, but about one magnetic run in fifty ended in another state."}, "notes": ["The moments are spins alone, and a site's is that within a sphere whose radius is about 0.4 of its atom's shortest bond.", "r²SCAN can give a metal moments that are too large, or that the real one lacks, and can choose the wrong order."], "caution": "Some of these results are doubtful; see the notes after them.", "values": {"magnetic_order": "antiferromagnetic", "kind_of_order_is_decided_in_this_method": true, "net_moment_μB_per_formula_unit": 0.0, "site_moments_μB": {"Ti": [0.45, -0.45]}, "list_of_orders": [{"order": "the ground state's order (spins opposed in none of the Ti–Ti pairs at 4.08 Å and all at 4.40 Å)", "energy_meV_per_magnetic_atom": -24}, {"order": "spins opposed in none of the Ti–Ti pairs at 4.08 Å and 3/4 at 4.40 Å", "energy_meV_per_magnetic_atom": -21}, {"order": "spins opposed in none of the Ti–Ti pairs at 4.08 Å and half at 4.40 Å", "energy_meV_per_magnetic_atom": -16.3}, {"order": "spins opposed in half of the Ti–Ti pairs at 4.08 Å and all at 4.40 Å", "energy_meV_per_magnetic_atom": -16.0}, {"order": "spins opposed in all of the Ti–Ti pairs at 4.08 Å and all at 4.40 Å", "energy_meV_per_magnetic_atom": -15.9}, {"order": "parallel spins (0.6 μB on Ti)", "energy_meV_per_magnetic_atom": 0}]}, "structure": {"cell": {"a": 4.382, "c": 4.097}, "sites": [["Sc", "2e", 0, 0.5, 0.5], ["Ti", "1a", 0, 0, 0], ["Ga", "1c", 0.5, 0.5, 0], ["N", "1b", 0, 0, 0.5]], "relaxed_in": "r²SCAN", "starting_structure": "a calculated one from the Alexandria database"}, "ground_state": {"method": "r²SCAN", "program": "dft", "energy_above_hull_meV_per_atom": 58}, "notes_on_the_results": {"notes": ["By their coarse meshes of k-points, the list's energies can be several meV off.", "Spins are parallel out to 4.10 Å, and opposed in all of the Ti–Ti pairs at 4.38 Å and in all at 6.00 Å. The spins form alternating (110) layers, 3.1 Å apart. The pairs that N bridges at over 140° are Ti–N–Ti at 4.10 Å (180°), all parallel.", "This is the lowest state found from nine collinear starts. The list's distances and energies, per Ti, are from rougher runs with fewer k-points, on the structure relaxed from parallel spins. With the two compared states relaxed and with the full k-points, this state lies 25 meV per Ti below parallel spins. The list leaves out further states, from +23 up."]}}